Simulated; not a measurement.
{"step": "Al(C2H5)2F* → Al(C2H5)2* + F*", "face": "IrAl(110)", "about": "Part of a network of reactions for the thermal atomic layer deposition of IrAl on itself. The slab was cut from the crystal at rev-vdW-DF2's lattice (a = 3.006 Å), and is 6.5 Å thick, with its lowest 50% of atoms held and Al and Ir outermost. In rev-vdW-DF2 it had the lowest surface energy, by only 1 to 3%, of 8 endings of 5 low-index faces that aren't polar, each in its smallest cell, at chemical potentials midway between those of the film's equilibria with its two neighbouring solids. In rev-vdW-DF2's tests of this slab with Cl, CO and an adatom, a finer k-mesh than the energies' moved an energy of adsorption by up to 0.04 eV (2.2%), a wider cell (where the site was the same) by 0.02 eV (1.0%), and more held layers by 0.08 eV (4.1%), where the percentages are of those energies' mean size.", "method": "Plane-wave PAW DFT in our DFT code. rev-vdW-DF2 made the structures and vibrations, from starts that learned potentials proposed, and r²SCAN+rVV10, optB88-vdW and RPBE are single points on those structures. optB88-vdW is close kin to rev-vdW-DF2, so their agreement shows little, and RPBE has no dispersion, so it binds large fragments too weakly. A star marks what is adsorbed. Each fragment is alone in its cell on a clean face, where a film that grows is crowded and rough. Energies are electronic, with no zero-point energy unless they say so. The slab is Al32Ir32, with its lowest 32 atoms held, in a cell of 1.02 nm² by 25 Å, with a dipole correction. Its k-mesh is 2×2 shifted for structures and 3×3 for energies, which are extrapolated from a Gaussian smearing of 0.2 eV. Each energy had a search for lower electronic states. rev-vdW-DF2's also tested for a magnet, and the other methods have spin only where it found one. Wavenumbers are with the slab held still, so by the reduced mass the stretch of a bond to one of its atoms is too low, by up to about half where that atom is much the lighter. Reactants and products are each at their lowest found, and apart, from runs that aren't among those timed here. Free molecules and solids were relaxed in rev-vdW-DF2 too, in cells and meshes of their own, and each method has one cutoff for them and the slab. Atoms count as bonded within 1.22 times the sum of their covalent radii plus 0.1 Å, and hollows of different stacking aren't told apart.", "search": "The learned potential PET-MAD began 18 scans and 40 guesses with the bonds half made, and refined the lowest, which it also tried at 24 other places. Another learned potential climbed from 32 copies of the lowest tops. DFT tried 5 of the lowest paths, and a lower one may exist. Moves between sites and conformers are taken to be faster than the step. One calculator jumped between all these structures, which is the likely cause of any warning on its trajectory's energy.", "known_errors": ["Against 15 barriers of small molecules on Ru, Rh, Ir and NiAl, derived from measurements (three are those of functionals that match molecular beams, one of them RPBE), the mean absolute error was 0.41 eV (46% of the mean size) in rev-vdW-DF2, 0.50 (55%) in r²SCAN+rVV10, 0.35 (39%) in optB88-vdW and 0.16 (18%) in RPBE. On average rev-vdW-DF2 put the 7 from the gas 0.56 eV (77%) too low, the 5 splittings on the surface 0.29 eV (31%) too low and the 3 recombinations 0.28 eV (22%) too high. In rev-vdW-DF2, 29 differences between them of over 0.2 eV (0.87 on average) were 58% off, and 86% had the right sign. So rev-vdW-DF2 missed our pass mark (0.2 eV and 25%, with differences under 50% off and 85% right in sign). RPBE met it. Trends between faces are barely tested. No measured case had a halogen, a precursor or a large ligand, or was on Mo or a silicide.", "In all 26 whole reactions that were checked against tabulated enthalpies (of metal halides, carbonyls and RuO₄), all four methods put the way from the gaseous precursor to the film too far uphill, by a mean 1.6 to 1.9 eV a molecule (47% to 57% of the mean size). Their spread doesn't show this error, and how it's shared among the steps is unknown.", "A random 162 steps were searched again on PET-MAD alone, about three times as hard and from another seed. In rev-vdW-DF2 its top was over 0.1 eV lower (about 14% of a typical barrier) in 24, and that much higher in 11. Only 10 of the lower ones were converged saddles that lead to the products, and those were at most 0.5 eV lower.", "As a test of the program alone, VASP made r²SCAN+rVV10 single points on the same structures for 1099 steps of smaller fragments without spin. Its barriers differed from our DFT code's by a mean 0.004 eV (0.6% of their mean size), and by at most 0.03."], "outcome": "The top is a saddle that was converged on DFT's forces, with a negative curvature along its mode. DFT relaxations from its two sides gave the structures before and after it. Those could stop at 0.05 eV/Å, so either may be a shelf and no true minimum.", "top_above_the_reactants_eV": {"rev-vdW-DF2": 1.09, "r²SCAN+rVV10": 1.36, "optB88-vdW": 0.96, "RPBE": 0.81, "range": "0.55 eV, 52% of their mean size (0.40 eV without RPBE)"}, "top_above_the_free_molecule_eV": {"rev-vdW-DF2": -1.17, "r²SCAN+rVV10": -1.28, "optB88-vdW": -1.29, "RPBE": -0.16, "range": "1.13 eV, 116% of their mean size (0.12 eV without RPBE)", "signs": "agree"}, "reaction_energy_eV": {"rev-vdW-DF2": 0.96, "r²SCAN+rVV10": 1.05, "optB88-vdW": 0.95, "RPBE": 0.78, "range": "0.27 eV, 29% of their mean size (0.10 eV without RPBE)", "signs": "agree"}, "rates": {"about": "By transition-state theory, at kT/h over the highest in free energy of the top and the two sides, with no tunnelling, diffusion or count of equivalent paths. Where two fragments meet, a constant is per site, and is to be multiplied by both coverages. The adsorbate's atoms vibrate harmonically on a rigid slab, with imaginary modes and those under 50 cm⁻¹ raised to that, which understates the entropy of what is loosely bound.", "°C": [200, 300, 400], "forward": {"rev-vdW-DF2_zero_point_change_to_the_top_eV": -0.07, "rev-vdW-DF2_prefactor_over_the_top_at_300_°C_per_s": "1.4e+14", "log10_rate_constant_per_s": {"rev-vdW-DF2": [3.2, 5.1, 6.5], "r²SCAN+rVV10": [0.3, 2.8, 4.6], "optB88-vdW": [4.0, 5.8, 7.1], "RPBE": [5.7, 7.2, 8.3], "range": [5.4, 4.4, 3.7], "range_without_RPBE": [3.7, 3.0, 2.5]}}, "backward": {"rev-vdW-DF2_zero_point_change_to_the_top_eV": -0.05, "rev-vdW-DF2_prefactor_over_the_top_at_300_°C_per_s": "1.9e+13", "log10_rate_constant_per_s": {"rev-vdW-DF2": [12.3, 12.5, 12.7], "r²SCAN+rVV10": [10.5, 11.0, 11.4], "optB88-vdW": [13.0, 13.1, 13.1], "RPBE": [13.0, 13.1, 13.1], "range": [2.5, 2.1, 1.7], "range_without_RPBE": [2.5, 2.1, 1.7]}}, "from_the_gas": {"about": "Of an ideal gas that is trapped at every collision, and then either leaves or takes this step, on 15 sites a nm².", "collisions_per_site_and_s_at_10_Pa": [7900.0, 7200.0, 6600.0], "log10_chance_per_collision": {"rev-vdW-DF2": [0.0, 0.0, 0.0], "r²SCAN+rVV10": [0.0, 0.0, 0.0], "optB88-vdW": [0.0, 0.0, 0.0], "RPBE": [-4.2, -4.3, -4.3], "range": [4.2, 4.3, 4.3], "range_without_RPBE": [0.0, 0.0, 0.0]}}}, "in_rev-vdW-DF2": {"apart": {"Al(C2H5)2F*": "Al to 2 Al and 2 Ir; C to 1 Ir; F to 1 Al", "Al(C2H5)2*": "Al to 2 Al and 2 Ir; C to 1 Ir", "F*": "F to 1 Al"}, "along_the_path": {"before": {"eV_against_the_top_on_the_structures_mesh": -0.64, "parting_Al1–F16_Å": 1.88, "bonded": "Al to 1 Al and 1 Ir; F to 1 Al"}, "top": {"eV_against_the_top_on_the_structures_mesh": 0.0, "parting_Al1–F16_Å": 3.01, "bonded": "Al to 1 Al and 2 Ir; F to 1 Al"}, "after": {"eV_against_the_top_on_the_structures_mesh": -0.05, "parting_Al1–F16_Å": 3.74, "bonded": "Al to 2 Al and 2 Ir; F to 1 Al"}}, "at_the_top": {"bonds_to_the_slab_Å": {"Al1–Ir(s)": [2.52, 3.02], "Al1–Al(s)": [2.87], "F16–Al(s)": [1.71]}, "own_bonds_Å": {"Al1–C2": 1.99, "C2–C5": 1.53, "Al1–C9": 2.01, "C9–C12": 1.53}, "bader_charge_e": -0.21, "bader_charges_e": {"Al1": 2.09, "C2": -0.65, "C5": 0.04, "C9": -0.68, "C12": 0.03, "F16": -0.89}, "work_function_eV": {"clean": 5.22, "with_it": 5.27}, "d_band_centre_of_the_bonded_atoms_when_clean_eV": -1.69, "largest_move_of_a_slab_atom_Å": 0.57, "wavenumbers_cm-1": "70i 44 52 60 66 91 101 112 125 132 158 189 217 264 286 509 530 538 591 622 866 890 925 932 972 977 1145 1150 1193 1202 1358 1359 1363 1383 1425 1430 1441 1444 2861 2887 2892 2901 2907 2931 2954 2955 2979 2991", "structure_Å": "Al1 0.00 0.00 2.06; C2 1.07 -1.12 3.32; H3 1.20 -0.51 4.24; H4 2.09 -1.28 2.92; C5 0.43 -2.47 3.67; H6 -0.58 -2.35 4.09; H7 1.03 -3.04 4.39; H8 0.32 -3.11 2.77; C9 -0.96 1.53 2.94; H10 -1.76 2.04 2.36; H11 -1.53 0.97 3.71; C12 -0.03 2.57 3.57; H13 0.50 3.16 2.81; H14 -0.59 3.28 4.21; H15 0.74 2.10 4.20; F16 -2.86 -0.94 2.27; Al(s) -1.30 1.49 -0.02; Ir(s) -0.41 -0.97 -0.22; Ir(s) 1.34 1.47 -0.21; Al(s) -2.96 -0.97 0.57"}}, "notes": ["No barrier was sought between the gas and its adsorbed state."], "run_times": ["a search for a fragment's poses with the learned potential PET-MAD (80 atoms): 992 s on 16 vCPUs (Intel Xeon).", "a search for a step's saddles with the learned potential PET-MAD (80 atoms): 837 s on 16 vCPUs (AMD EPYC).", "rev-vdW-DF2 search for a saddle and its ends in our DFT code, with the learned potential PET-MAD choosing the steps, 2 runs (80 atoms): 452 to 3,208 s each on 16 vCPUs (AMD EPYC, Intel Xeon).", "rev-vdW-DF2 relaxation of a slab in our DFT code (64 atoms): 18 s on 16 vCPUs (AMD EPYC).", "rev-vdW-DF2 single point on a slab in our DFT code, with a search for lower electronic states, 3 runs (64 to 80 atoms): 13 to 464 s each on 16 vCPUs (AMD EPYC, Intel Xeon).", "r²SCAN+rVV10 single point on a slab in our DFT code, with a search for lower electronic states, 2 runs (64 to 80 atoms): 79 to 337 s each on 16 vCPUs (AMD EPYC, Intel Xeon).", "optB88-vdW single point on a slab in our DFT code, with a search for lower electronic states, 2 runs (64 to 80 atoms): 30 to 59 s each on 16 vCPUs (AMD EPYC, Intel Xeon).", "RPBE single point on a slab in our DFT code, with a search for lower electronic states, 2 runs (64 to 80 atoms): 19 to 27 s each on 16 vCPUs (AMD EPYC).", "searches for saddles and their ends with a learned potential, and not DFT (80 atoms): 12 s on one shared H100.", "rev-vdW-DF2 force constants of an adsorbate by finite differences in our DFT code, 3 runs (80 atoms): 324 to 470 s each on 16 vCPUs (AMD EPYC)."]}